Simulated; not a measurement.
{"formula": "TaVMoO6", "space_group": "P-31c", "property": "plasma frequency and Fermi velocity", "method": {"name": "r²SCAN+U (U = 1 eV on V and 2.7 eV on Mo)", "program": "The DFT code and BoltzTraP2 26.3.1", "known_error": "In our tests on 28 metals, its plasma frequencies missed the measured ones by 13% in the median and were mostly too high, most of all in the magnets Fe and FeSn, at 1.7 and 2.6 times the measured."}, "notes": ["BoltzTraP2 interpolated the bands from 357 irreducible k-points. The sums over the Fermi surface are at 300 K, without spin–orbit coupling. The plasma frequency is Drude's, unscreened. All electrons are taken to have one mean free path λ, which isn't calculated. Correlations that make electrons heavier are left out.", "These figures depend on the U, and this method can leave a real Mott insulator metallic.", "These are the figures of the magnetic order that is given, and can change much with that order.", "The remaining notes are on the crystal's structure and ground state.", "r²SCAN+U can choose the wrong magnetic order, or give one to a crystal that really has none."], "caution": "Some of these results are doubtful; see the notes after them.", "values": {"plasma_frequency_eV": 0.25, "rms_fermi_velocity_1e5_m_per_s": 1.15, "resistivity_times_mean_free_path_1e-16_ohm_m2": null, "lowest_plasma_frequency_eV": 0.24, "highest_plasma_frequency_eV": 0.27, "resistivity_times_mean_free_path_along_best_axis_1e-16_ohm_m2": 961, "resistivity_times_mean_free_path_along_worst_axis_1e-16_ohm_m2": null, "spin_polarisation_of_current_percent": 100}, "structure": {"cell": {"a": 5.058, "c": 8.998}, "sites": [["Ta", "2c", "1/3", "2/3", 0.25], ["V", "2d", "2/3", "1/3", 0.25], ["Mo", "2b", 0, 0, 0], ["O", "12i", 0.0034, 0.335, 0.1311]], "relaxed_in": "r²SCAN+U (U = 1 eV on V and 2.7 eV on Mo)", "starting_structure": "a calculated one from the Alexandria database"}, "ground_state": {"method": "r²SCAN+U", "program": "dft", "energy_above_hull_meV_per_atom": 74, "magnetic_order": "ferromagnetic", "kind_of_order_is_decided_in_this_method": false}, "notes_on_the_results": {"notes": ["The plasma frequency is 0.24 eV in the ab plane and 0.27 along c, with a root mean square of 0.25.", "The resistivity times λ is 1000 × 10⁻¹⁶ Ω m² in the ab plane and 961 along c, with a harmonic mean of 1000. A product of over 999 isn't given as a value, since it is only rough, and the k-mesh's noise can make it far too low.", "The mean plasma frequency is 0.25 eV for the majority spin and 0.00 eV for the minority spin, which add in squares. In these sums the two spins have 0.02 and 0.00 states per eV and atom. With one relaxation time, the current's spin polarisation is 100%, in favour of the majority spin.", "In this method it has few carriers, whose number rests on a slight overlap of the bands, so these figures are only rough.", "The remaining notes are on the crystal's structure and ground state.", "The magnetic order is undecided, since the lowest states are too close to rank with confidence.", "The gap depends on the order: in r²SCAN+U and on the same k-points, another state, with opposed spins and no net moment, has a gap of 0.77 eV.", "The V and Mo ions lie on a symmetry axis and, by a rough count from the net moment, may have their d level partly filled, and no run started from a Jahn–Teller distortion that alternates from ion to ion. So r²SCAN+U could have missed a gap that needs such a distortion, or an order of the orbitals or charges.", "The crystal comes out as a metal with its U, which suits insulators: a U favours moments, and an order of charges or orbitals that would open a gap can be missed."]}, "run_times": {"this_property": ["r²SCAN+U single point with band energies, 5 runs (18 atoms, 768 k-points, spin-polarised): from 30 s (bands at 140 k-points) to 64 s (bands at 320 k-points) on 16 vCPUs (AMD EPYC), summing to 3.8 min.", "BoltzTraP2, band interpolation and Boltzmann transport, 3 runs (18 atoms, 6 bands): from 2 s (140 irreducible k-points) to 3 s (357 irreducible k-points) on 4 vCPUs (Intel Xeon), summing to 8 s.", "Together these used 62 vCPU-minutes."]}}